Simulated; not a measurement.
{"formula": "Hg2ReF6", "space_group": "Cmmm", "property": "electric field gradients and quadrupole couplings", "method": {"name": "r²SCAN+rVV10", "program": "dft", "known_error": "These runs use the DFT code's usual PAW data, as the ground state did."}, "notes": ["The gradients are for atoms at rest. Vzz is the tensor's principal value of largest size. A coupling is the size of eQVzz/h, for the isotope's tabulated quadrupole moment Q (Stone, IAEA, INDC(NDS)-0833, 2021). A site's number counts its element's sites in the structure's order.", "Spin–orbit coupling is left out, which can move the gradients at and beside Hg and Re. In our tests it moved some heavy elements' by next to nothing, and Bi's in Bi₂Se₃ by over half.", "We haven't compared a gradient at Hg with measurement, so the known error doesn't cover it.", "The gradients are those of the magnetic state, whose order, uneven filling of the orbitals or slight distortion can give a site a gradient or an asymmetry that the structure's symmetry forbids. Where it makes a site's atoms differ, the largest is given. An NQR line leaves out the hyperfine field of that order, which would split it.", "The remaining notes are on the crystal's structure and ground state.", "Without a U, r²SCAN+rVV10 can turn an insulating oxide or halide with moments into a metal.", "The magnetic orders were compared without spin–orbit coupling, which is strong on Re, and can change which is lowest.", "r²SCAN+rVV10 can give a metal moments that are too large, or that the real one lacks, and can choose the wrong order."], "caution": "Some of these results are doubtful; see the notes after them.", "structure": {"cell": {"a": 5.326, "b": 9.367, "c": 5.797}, "sites": [["Hg", "4i", 0, 0.2211, 0], ["Re", "2c", 0.5, 0, 0.5], ["F", "4j", 0, 0.2987, 0.5], ["F", "8o", 0.2489, 0, 0.2681]], "relaxed_in": "r²SCAN+rVV10", "starting_structure": "a guess, made by putting other elements into another crystal's structure, and relaxing or resizing it with learned potentials"}, "values": {"sites": {"Hg": {"Vzz_1e21_V_per_m2": -24.3, "asymmetry": 0.06, "Vzz_axis": "along a (towards a neighbouring Hg)", "isotope": "201Hg", "quadrupole_coupling_size_MHz": 228, "highest_NQR_line_MHz": 114}, "Re": {"Vzz_1e21_V_per_m2": 35.6, "asymmetry": 0.4, "isotope": "187Re", "quadrupole_coupling_size_MHz": 1668, "highest_NQR_line_MHz": 486}, "F1": {"Vzz_1e21_V_per_m2": 8.7, "asymmetry": 0.47}, "F2": {"Vzz_1e21_V_per_m2": 9.83, "asymmetry": 0.53}}}, "ground_state": {"method": "r²SCAN+rVV10", "program": "dft", "energy_above_hull_meV_per_atom": 8, "magnetic_order": "antiferromagnetic", "kind_of_order_is_decided_in_this_method": false}, "notes_on_the_results": {"notes": ["At Re, F1 and F2, a coarser mesh of k-points may change the gradient by up to a quarter, or by 0.04 × 10²¹ V/m² where it is small.", "The remaining notes are on the crystal's structure and ground state.", "The crystal lies 8 meV per atom above another structure of this formula, one from our own calculations in space group C2/m.", "The magnetic order is undecided, since the lowest states are too close to rank with confidence.", "In its magnetic order, a distortion strains the crystal by up to 0.9% and shifts atoms by up to 0.01 Å, which is averaged out in the structure that is given."]}, "run_times": {"this_property": ["r²SCAN+rVV10 single point with electric field gradients (18 atoms, 720 k-points, spin-polarised): 4.2 min on 16 vCPUs (Intel Xeon).", "r²SCAN+rVV10 single point with electric field gradients on a coarser k-mesh as a check (18 atoms, 360 k-points, spin-polarised): 42 s on 16 vCPUs (Intel Xeon).", "Together these used 78 vCPU-minutes."]}}